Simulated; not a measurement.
{"formula": "Sc6Co2Ni", "space_group": "Immm", "property": "relaxed structure and formation energy", "method": {"name": "r²SCAN", "program": "dft", "known_error": "On magnetic metals in our tests, it missed measured formation enthalpies by 0.08 eV per atom and volumes by 2% on average. Its competing phases and elements may have used any of our builds. Put on one zero, their energies agreed within 0.13 meV per atom in nine of ten, but about one magnetic run in fifty ended in another state."}, "notes": ["A learned potential took the relaxation's first steps, and DFT finished it. No distortion of lower symmetry was looked for, except any that an order of spins or orbitals brings, so the crystal may be unstable against one.", "The hull is built from a list of measured and predicted phases of these elements, in the same method. Most of those were relaxed by a learned potential and then loosely by DFT, which in a few left the potential's cell as it was.", "In our tests the cohesive energies of 22 transition metals missed by 0.4 eV per atom on average, and a compound carries its elements' errors in proportion.", "The states at the Fermi level are averaged over about 0.1 eV.", "A label such as Sc1 counts that element's sites, in the structure's order.", "The formation energy is relative to hcp Sc (ferromagnetic in r²SCAN, unlike the real metal; the moments lower that metal by about 40 meV per Sc atom), ferromagnetic fcc Co (lower in r²SCAN than its usual form) and ferromagnetic fcc Ni.", "Our list of phases has no other structure of this formula, so none was compared.", "r²SCAN puts the magnetic metals Cr, Fe and Co too low in energy beside many of their compounds, so one that has been made can seem unstable, most of all where that element is among its competing phases. In our tests, the formation energies of CoSb, Co₂P, Zr₂Co, HfCo₂, FeGe, FeSi and Cr₃Si lay about 0.1 to 0.2 eV per atom above measured ones, but those of Pt's alloys with Cr or Fe (CrPt₃, FePt, FePt₃ and Fe₃Pt) lay about as far below."], "caution": "Some of these results are doubtful; see the notes after them.", "values": {"formation_energy_eV_per_atom": -0.187, "energy_above_hull_meV_per_atom": 59, "cohesive_energy_eV_per_atom": 4.44, "band_gap_eV": 0.0, "states_at_fermi_level_per_eV_per_atom": 0.74, "unenhanced_sommerfeld_coefficient_mJ_per_K2_per_mol_of_atoms": 1.73, "density_g_per_cm3": 4.43, "volume_Å3_per_atom": 18.58, "magnetic_order": "antiferromagnetic", "kind_of_order_is_decided_in_this_method": true, "net_moment_μB_per_formula_unit": 0.0, "dimensions_of_bonding": 3, "is_polar": false, "nearest_neighbours_Å": {"Co–Co": 2.13, "Sc–Co": 2.51, "Sc–Ni": 2.73}, "neighbours": {"Sc1": "3 Co (1 at 2.51 and 2 at 2.67 Å), 9 Sc at 3.05 to 3.31 Å and 1 Ni at 3.08 Å", "Sc2": "2 Co at 2.60 and 2.90 Å, 2 Ni at 2.73 and 2.78 Å and 9 Sc at 3.20 to 3.26 Å", "Sc3": "3 Co (1 at 2.71 and 2 at 2.77 Å), 2 Ni at 2.78 and 3.45 Å and 9 Sc at 3.06 to 3.31 Å", "Co1": "8 Sc (2 at 2.60, 4 at 2.67 and 2 at 2.71 Å), 1 Co at 2.75 Å and 1 Ni at 2.93 Å", "Co2": "1 Co at 2.13 Å and 8 Sc (2 at 2.51, 4 at 2.77 and 2 at 2.90 Å)", "Ni1": "8 Sc at 2.78 Å and 2 Co at 2.93 Å", "Ni2": "12 Sc (4 at 2.73, 4 at 3.08 and 4 at 3.45 Å) [distorted icosahedron]"}, "lowest_mixture_of_other_formulas": [{"formula": "Sc4Co3Ni", "space_group": "P4/mmm", "share_of_atoms": 0.593, "formation_energy_eV_per_atom": -0.351, "structure_is_from": "Alexandria"}, {"formula": "Sc", "share_of_atoms": 0.259}, {"formula": "Sc3Ni", "space_group": "Pnma", "share_of_atoms": 0.148, "formation_energy_eV_per_atom": -0.257, "structure_is_by_analogy": true}], "energy_above_that_mixture_meV_per_atom": 59}, "structure": {"cell": {"a": 8.61, "b": 8.758, "c": 8.872}, "sites": [["Sc", "8l", 0, 0.1946, 0.1717], ["Sc", "8m", 0.3105, 0, 0.2537], ["Sc", "8n", 0.3224, 0.2654, 0], ["Co", "4e", 0.16, 0, 0], ["Co", "4i", 0, 0, 0.38], ["Ni", "2b", 0, 0.5, 0.5], ["Ni", "2d", 0.5, 0, 0.5]], "relaxed_in": "r²SCAN", "before_relaxation": {"source": "a calculated one from the Alexandria database", "space_group": "Immm", "cell": {"a": 8.551, "b": 8.784, "c": 8.987}, "sites": [["Sc", "8l", 0, 0.1927, 0.1728], ["Sc", "8m", 0.3098, 0, 0.251], ["Sc", "8n", 0.322, 0.2676, 0], ["Co", "4e", 0.1649, 0, 0], ["Co", "4i", 0, 0, 0.3772], ["Ni", "2b", 0, 0.5, 0.5], ["Ni", "2d", 0.5, 0, 0.5]]}}, "notes_on_the_results": {"notes": ["The relaxed crystal is itself among the listed phases, one from Alexandria.", "DFT often gives a metal weak moments that the real one lacks, so this one's may not be real."]}, "run_times": {"relaxation_and_ground_state": ["The learned potential PET-OMat, first guess at the structure, which DFT may not use (18 atoms): 6 s on 4 vCPUs (AMD EPYC).", "r²SCAN single point (18 atoms, 3×3×3 k-mesh, spin-polarised): 70 s on 4 vCPUs (Intel Xeon).", "r²SCAN single point, 21 runs: from 8 s (18 atoms, 192 k-points, light settings) to 4.9 min (18 atoms, 192 k-points, spin-polarised, light settings) on 16 vCPUs, summing to 37 min.", "r²SCAN relaxation, 2 runs (spin-polarised): 67 s (18 atoms, 108 k-points, 5 steps) and 68 s (36 atoms, 54 k-points, 7 steps) on 16 vCPUs (AMD EPYC).", "r²SCAN single point, 3 runs (36 atoms, 96 k-points, spin-polarised, light settings): 2.6 to 4.4 min each on 16 vCPUs, summing to 10 min.", "r²SCAN single point with band energies (36 atoms, 128 k-points, bands at 95 k-points, spin-polarised): 3.8 min on 16 vCPUs (AMD EPYC).", "Together these used 14 vCPU-hours."]}}